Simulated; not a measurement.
{"step": "TaBr5* → TaBr4* + Br*", "face": "ε-TaN(10-11)", "about": "Part of a network of reactions for the thermal atomic layer deposition of TaN on itself. The slab was cut from the crystal at rev-vdW-DF2's lattice (a = 5.210, c = 2.913 Å), and is 9.2 Å thick, with its lowest 58% of atoms held and N outermost. In rev-vdW-DF2 it had the lowest surface energy of 12 endings with the film's own formula, of 4 low-index faces that aren't polar, each in its smallest cell. In rev-vdW-DF2's tests of this slab with Cl, CO and an adatom, a finer k-mesh than the energies' moved an energy of adsorption by up to 0.02 eV (0.7%), a wider cell (where the site was the same) by 0.006 eV (0.3%), and more held layers by 0.03 eV (1.1%), where the percentages are of those energies' mean size. Vibrations are taken on a rigid slab, so by the reduced mass the stretch of a bond to one of its N, other than H's, can be a quarter or more too low. The film is taken to be this form of the crystal, though it may grow in another, or be amorphous.", "method": "Plane-wave PAW DFT in our DFT code. rev-vdW-DF2 made the structures and vibrations, from starts that learned potentials proposed, and r²SCAN+rVV10, optB88-vdW and RPBE are single points on those structures. optB88-vdW is close kin to rev-vdW-DF2, so their agreement shows little, and RPBE has no dispersion, so it binds large fragments too weakly. A star marks what is adsorbed. Each fragment is alone in its cell on a clean face, where a film that grows is crowded and rough. Energies are electronic, with no zero-point energy unless they say so. The slab is Ta48N48, with its lowest 56 atoms held, in a cell of 1.12 nm² by 27.5 Å, with a dipole correction. Its k-mesh is 2×2 shifted for structures and 3×3 shifted for energies, which are extrapolated from a Gaussian smearing of 0.2 eV. Each energy had a search for lower electronic states. rev-vdW-DF2's also tested for a magnet, and the other methods have spin only where it found one. Wavenumbers are with the slab held still, so by the reduced mass the stretch of a bond to one of its atoms is too low, by up to about half where that atom is much the lighter. Reactants and products are each at their lowest found, and apart, from runs that aren't among those timed here. For a metal complex that any cycle doses, a whole silane, H2, O2, O3 and N2O, that is only among the forms in which it lands from the gas. Free molecules and solids were relaxed in rev-vdW-DF2 too, in cells and meshes of their own, and each method has one cutoff for them and the slab. Atoms count as bonded within 1.22 times the sum of their covalent radii plus 0.1 Å, and hollows of different stacking aren't told apart.", "search": "The learned potential PET-MAD began 18 scans and 40 guesses with the bonds half made, and refined the lowest, which it also tried at 24 other places. Another learned potential climbed from 32 copies of the lowest tops. DFT tried 3 of the lowest paths, and a lower one may exist. Moves between sites and conformers are taken to be faster than the step. One calculator jumped between all these structures, which is the likely cause of any warning on its trajectory's energy.", "known_errors": ["Against 15 barriers of small molecules on Ru, Rh, Ir and NiAl, derived from measurements (three are those of functionals that match molecular beams, one of them RPBE), the mean absolute error was 0.41 eV (46% of the mean size) in rev-vdW-DF2, 0.50 (55%) in r²SCAN+rVV10, 0.35 (39%) in optB88-vdW and 0.16 (18%) in RPBE. On average rev-vdW-DF2 put the 7 from the gas 0.56 eV (77%) too low, the 5 splittings on the surface 0.29 eV (31%) too low and the 3 recombinations 0.28 eV (22%) too high. In rev-vdW-DF2, 29 differences between them of over 0.2 eV (0.87 on average) were 58% off, and 86% had the right sign. So rev-vdW-DF2 missed our pass mark (0.2 eV and 25%, with differences under 50% off and 85% right in sign). RPBE met it. Trends between faces are barely tested. No measured case had a halogen, a precursor or a large ligand, or was on Mo or a silicide.", "In all 26 whole reactions that were checked against tabulated enthalpies (of metal halides, carbonyls and RuO₄), all four methods put the way from the gaseous precursor to the film too far uphill, by a mean 1.6 to 1.9 eV a molecule (47% to 57% of the mean size). Their spread doesn't show this error, and how it's shared among the steps is unknown.", "A random 162 steps were searched again on PET-MAD alone, about three times as hard and from another seed. In rev-vdW-DF2 its top was over 0.1 eV lower (about 14% of a typical barrier) in 24, and that much higher in 11. Only 10 of the lower ones were converged saddles that lead to the products, and those were at most 0.5 eV lower.", "As a test of the program alone, VASP made r²SCAN+rVV10 single points on the same structures for 1099 steps of smaller fragments without spin. Its barriers differed from our DFT code's by a mean 0.004 eV (0.6% of their mean size), and by at most 0.03."], "outcome": "The top is a saddle that was converged on DFT's forces, with a negative curvature along its mode. DFT relaxations from its two sides gave the structures before and after it. Those could stop at 0.05 eV/Å, so either may be a shelf and no true minimum.", "top_above_the_free_molecule_eV": {"rev-vdW-DF2": -4.44, "r²SCAN+rVV10": -4.88, "optB88-vdW": -4.53, "RPBE": -2.34, "range": "2.54 eV, 63% of their mean size (0.44 eV without RPBE)", "signs": "agree"}, "rates": {"about": "By transition-state theory, at kT/h over the highest in free energy of the top and the two sides, with no tunnelling, diffusion or count of equivalent paths. Where two fragments meet, a constant is per site, and is to be multiplied by both coverages. The adsorbate's atoms vibrate harmonically on a rigid slab, with imaginary modes and those under 50 cm⁻¹ raised to that, which understates the entropy of what is loosely bound.", "°C": [200, 300, 400], "backward": {"rev-vdW-DF2_zero_point_change_to_the_top_eV": -0.01, "rev-vdW-DF2_prefactor_over_the_top_at_300_°C_per_s": "5.3e+12", "log10_rate_constant_per_s": {"rev-vdW-DF2": [-8.7, -4.9, -2.3], "r²SCAN+rVV10": [-10.4, -6.3, -3.5], "optB88-vdW": [-8.3, -4.6, -2.0], "RPBE": [-8.5, -4.7, -2.1], "range": [2.1, 1.7, 1.5], "range_without_RPBE": [2.1, 1.7, 1.5]}}}, "in_rev-vdW-DF2": {"apart": {"TaBr4*": "Ta to 2 N and 4 Ta; Br to 2 Ta; Br to 1 Ta (×2)", "Br*": "Br to 2 Ta"}, "along_the_path": {"before": {"eV_against_the_top_on_the_structures_mesh": 0.0, "parting_Ta1–Br3_Å": 2.79, "bonded": "Ta to 1 N and 3 Ta; Br to 2 Ta; Br to 1 Ta (×2); Br to 3 Ta"}, "top": {"eV_against_the_top_on_the_structures_mesh": 0.0, "parting_Ta1–Br3_Å": 2.9, "bonded": "Ta to 1 N and 3 Ta; Br to 2 Ta (×2); Br to 1 Ta (×2)"}, "after": {"eV_against_the_top_on_the_structures_mesh": -1.33, "parting_Ta1–Br3_Å": 4.69, "bonded": "Ta to 1 N and 2 Ta; Br to 2 Ta (×2); Br to 1 Ta (×2)"}}, "at_the_top": {"bonds_to_the_slab_Å": {"Ta1–N(s)": [2.04], "Ta1–Ta(s)": [2.76, 2.88, 3.52], "Br2–Ta(s)": [2.54, 3.25], "Br3–Ta(s)": [2.71], "Br5–Ta(s)": [2.71], "Br6–Ta(s)": [2.95, 3.08]}, "own_bonds_Å": {"Ta1–Br3": 2.9, "Ta1–Br4": 2.5, "Ta1–Br5": 2.87, "Ta1–Br6": 2.67}, "bader_charge_e": -1.14, "bader_charges_e": {"Ta1": 1.52, "Br2": -0.53, "Br3": -0.53, "Br4": -0.52, "Br5": -0.54, "Br6": -0.55}, "work_function_eV": {"clean": 4.28, "with_it": 5.23}, "d_band_centre_of_the_bonded_atoms_when_clean_eV": 0.89, "largest_move_of_a_slab_atom_Å": 0.16, "wavenumbers_cm-1": "24i 26 34 50 54 56 69 75 85 95 99 116 137 142 156 158 182 239", "structure_Å": "Ta1 0.00 0.00 1.54; Br2 2.88 1.87 1.62; Br3 -2.36 1.66 1.87; Br4 0.34 0.40 3.98; Br5 2.27 -1.72 1.87; Br6 -2.11 -1.63 1.55; Ta(s) -0.40 -2.14 -1.23; Ta(s) 1.47 0.41 -0.91; Ta(s) -1.80 0.48 -0.50; N(s) -0.01 1.44 0.10; Ta(s) 3.67 3.05 -0.48; Ta(s) 3.61 -2.12 -0.46; Ta(s) -3.96 -2.18 -0.85"}}, "notes": ["TaBr5* has no energy, as it relaxed to TaBr3* + 2 Br*."], "doubts": ["Some of these results are doubtful; see the notes after them."], "notes_on_the_results": {"doubts": ["On PET-MAD the molecule broke as it landed in 91 of 112 tries, so it probably also has a faster way to split than this one."]}, "run_times": ["a search for a fragment's poses with the learned potential PET-MAD (102 atoms): 1,185 s on 16 vCPUs (AMD EPYC).", "a search for a step's saddles with the learned potential PET-MAD (102 atoms): 1,017 s on 16 vCPUs (Intel Xeon).", "rev-vdW-DF2 search for a saddle and its ends in our DFT code, with the learned potential PET-MAD choosing the steps, 4 runs (102 atoms): 410 to 5,060 s each on 16 vCPUs (AMD EPYC, Intel Xeon).", "rev-vdW-DF2 relaxation of a slab in our DFT code (96 atoms): 72 s on 16 vCPUs (AMD EPYC).", "rev-vdW-DF2 single point on a slab in our DFT code, with a search for lower electronic states, 3 runs (96 to 102 atoms): 88 to 1,018 s each on 16 vCPUs (AMD EPYC, Intel Xeon).", "r²SCAN+rVV10 single point on a slab in our DFT code, with a search for lower electronic states, 2 runs (96 to 102 atoms): 280 to 492 s each on 16 vCPUs (AMD EPYC, Intel Xeon).", "optB88-vdW single point on a slab in our DFT code, with a search for lower electronic states, 2 runs (96 to 102 atoms): 107 to 127 s each on 16 vCPUs (AMD EPYC, Intel Xeon).", "RPBE single point on a slab in our DFT code, with a search for lower electronic states, 2 runs (96 to 102 atoms): 95 to 103 s each on 16 vCPUs (AMD EPYC, Intel Xeon).", "searches for saddles and their ends with a learned potential, and not DFT (102 atoms): 32 s on one shared H100.", "rev-vdW-DF2 force constants of an adsorbate by finite differences in our DFT code (102 atoms): 803 s on 16 vCPUs (AMD EPYC)."]}